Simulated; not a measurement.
{"formula": "Cs2UO2(P2O7)", "space_group": "Pmmn", "property": "point defect", "of": {"defect": "S on O's site", "site": ["O", "8g", 0.1515, 0.5849, 0.1004]}, "method": {"name": "r²SCAN supercell at one k-point, searched from several starting structures in PBEsol, corrected for its size, and set against HSE06's band edges", "program": "VASP 6.6.1, with our DFT code for the band edges and the permittivity, and pydefect 0.10.1 for the correction"}, "notes": ["The band edges are HSE06's, by our DFT code, 4.4 eV apart. Aligned by the mean electrostatic potential, HSE06's valence-band top lies 0.84 eV below r²SCAN's, and its conduction-band bottom 0.99 eV above r²SCAN's, whose gap is 2.52 eV with the supercell's settings. These values leave out spin–orbit coupling, which narrows the ground state's gap by 0.21 eV. Unless it is said below, a deep level stays put while those edges move, so its depth changes by that edge's shift.", "An electron that might trap itself beside it wasn't sought. Only the nearest neighbours are listed, so longer bonds may be left out.", "The remaining notes are on the crystal's structure and ground state.", "Where empty 5f levels set the gap, that in r²SCAN can be far narrower than a hybrid functional's, and we haven't tested it against measurement.", "With spin–orbit coupling a gap in r²SCAN is usually too narrow, so it needn't be nearer the real one than the gap without."], "caution": "Some of these results are doubtful; see the notes after them.", "values": {"stable_charges": null, "transition_levels": null, "formation_energy_with_fermi_level_at_valence_band_top_eV": null, "formation_energy_with_fermi_level_in_mid_gap_eV": null}, "structure": {"origin_choice": 2, "cell": {"a": 12.691, "b": 12.835, "c": 6.192}, "sites": [["Cs", "4e", 0.25, 0.0737, 0.4832], ["Cs", "4f", 0.5719, 0.25, 0.4926], ["U", "4c", 0, 0, 0], ["P", "4e", 0.25, 0.6328, 0.9938], ["P", "4f", 0.1313, 0.25, 0.9879], ["O", "2a", 0.25, 0.25, 0.0862], ["O", "2b", 0.25, 0.75, 0.0909], ["O", "4e", 0.25, 0.6331, 0.754], ["O", "4f", 0.1325, 0.25, 0.7483], ["O", "8g", 0.0453, 0.0118, 0.7274], ["O", "8g", 0.0811, 0.1535, 0.0942], ["O", "8g", 0.1515, 0.5849, 0.1004]], "relaxed_in": "r²SCAN", "starting_structure": "a calculated one from the Materials Project"}, "ground_state": {"method": "r²SCAN", "program": "our DFT code", "energy_above_hull_meV_per_atom": 0, "magnetic_order": "none"}, "notes_on_the_results": {"notes": ["Charges from +2 to −2 were calculated, in a supercell of 112 atoms whose images lie 12.4 Å apart. There, at one mean-value k-point, away from Γ, VASP relaxed 16 defect structures with PBEsol, and then, with r²SCAN, the best at each charge that the defect held. A relaxation stops, often at its first step in the second functional, once it is predicted to gain under 4 meV more in the first or 8 meV in the second, and that gain is counted. One that runs out of steps may have up to 50 meV left. The size correction (after Kumagai and Oba) uses a static permittivity of 5.4 to 9.0 by axis. Of three sites it is on the one that is lowest at a charge of 0, by 0.18 and 0.43 eV in PBEsol. Its other charges were started only there, and on another site its levels may differ. Of the seven sites that O has, only three were calculated.", "The defect's levels aren't settled, since at a charge of −2 a run didn't finish or didn't settle.", "The study goes on without counting those runs of the defect, so none of the numbers below is settled. That leaves no calculated state at a charge of −2, though one there may be stable. It may lie far lower, so any formation energy below may be far too high, and any charge beyond those that were calculated is a guess. As the Fermi level rises through the gap, the defect's charge goes from +1 to 0. (+1/0) lies 1.17 eV above the valence-band top and 3.18 eV below the conduction-band bottom: its hole traps itself on a single S (one with 2 Cs, 1 P and 1 U neighbours). That comes from the closed shell's own orbital, counted from the band edge, which avoids the self-interaction that spreads such a carrier. This level moves with that edge, so HSE06's shift is no part of its depth.", "At a charge of 0, it has 1 P at 2.02 Å and 1 U at 2.71 Å, where O had 1 P at 1.54 Å and 1 U at 2.30 Å, and lies 0.6 Å off the site. At a charge of +1 the defect has the trapped hole. 60% of its orbital is on one S, with 23% on one O nearby. The S's bond to P, of 2.02 Å, lengthens by 0.01 Å, its bond to U, of 2.71 Å, lengthens by 0.12 Å, and its 2 bonds to Cs, of 3.30 to 3.41 Å, lengthen by between 0.03 and 0.34 Å. The S moves 0.41 Å relative to those neighbours.", "Formation energy, not settled: 0.79 eV with the Fermi level in mid-gap (−0.38 eV at the valence-band top and 0.79 eV at the conduction-band bottom), under the conditions of growth that favour the defect most, with chemical potentials, counted from the elements at 0 K, of −0.03 eV for S and −2.46 eV for O, in equilibrium with solid CsPO₃ from the Materials Project, solid CsU₂(PO₄)₃ (structure by analogy), solid Cs₂U(PO₄)₂ (structure by analogy) and solid CsS₃ (structure by analogy). Where the energy is below zero, the defect would form until it had moved the Fermi level.", "At a charge of +1 the defect can capture an electron from the conduction-band bottom, which frees 3.18 eV. Its luminescence isn't settled, since its levels aren't, so these numbers are only for information. The atoms then move, by 6.3 amu^½ Å in mass-weighted distance, and give 0.96 eV to phonons, so the emission peaks at 2.22 eV. Of that relaxation, 0.35 eV is the correction for the cell's size, mostly for the ions' polarisation beyond it. The motion and its forces are only those within the cell. By the forces that set off that motion, the phonons' mean energy is 64 meV, and so the Huang–Rhys factor is 15. That makes the band 0.58 eV wide at half its height in the cold, and 0.63 eV at 300 K. The two states' parabolas cross 1.3 eV up, which is the classical barrier to capture without light. Any error in HSE06's gap passes into these energies.", "At a charge of −2 at least one starting structure didn't settle, or rearranged the whole cell, and is left out. Much of the conduction-band bottom lies on U, whose 5f levels r²SCAN misplaces, so the defect's levels are less sure than usual.", "The remaining notes are on the crystal's structure and ground state.", "The ground state's band edges weren't searched for again with spin–orbit coupling, so its gap with that may be too wide."], "on_the_method": {"known_error": "This sort of defect wasn't checked systematically, but donors' levels deeper than 0.1 eV were 0.4 eV from measured ones on average, and anion vacancies' 0.6 eV; formation energies were 0.5 eV off for Schottky and Frenkel pairs, nearly all in halides, and a like calculation of neutral oxygen vacancies was 0.8 eV off."}}, "run_times": {"this_property": ["Our DFT code, r²SCAN single point (56 atoms, 12 k-points): 32 s on 4 vCPUs (AMD EPYC).", "Our DFT code, HSE06 single point with band energies (56 atoms, 6 k-points, bands at 1 k-point): 3.2 min on 32 vCPUs (AMD EPYC).", "Our DFT code, r²SCAN single point with band energies (56 atoms, 45 k-points, bands at 4 k-points): 20 s on 16 vCPUs (AMD EPYC).", "Our DFT code, r²SCAN DFPT Γ-point phonons, permittivity and Born charges with their ground state (56 atoms, 24 k-points, 96-point k-mesh for the field's response in a reduced basis): 73 min on 32 vCPUs (AMD EPYC).", "pydefect, finite-size charge corrections, 17 runs: 2 to 12 s each on 4 vCPUs (AMD EPYC), summing to 68 s.", "Its runs, timed or not, include those on the perfect crystal, and any on an element, but not those behind its hull of competing phases."]}}